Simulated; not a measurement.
{"formula": "Sc6P2O", "space_group": "P2_1/c", "property": "orbital make-up of the electronic states", "method": {"name": "r²SCAN, with Löwdin's projections of the states", "program": "our DFT code", "known_error": "In our tests on 61 crystals, our DFT code and VASP agreed within 0.05 eV on a centre and 1 point on a share nine times in ten, but another choice of orbitals often changes a share by 10 to 60% of itself, and typically moves a centre by 0.1 eV, or by 0.3 for an early metal's d and 0.7 for a metal's p."}, "notes": ["Our DFT code projects the states on free atoms' orbitals, made orthogonal by Löwdin's method, and our own script averages over energy, so counts and shares are approximate.", "A shell's centre is the mean energy of the middle 80% of its filled states, over all its element's atoms, and its marks are the means around their 10% and 90% points. Its count includes its share of the bonds, so a formally empty shell has one too.", "What a shell has below the lowest energy that is counted, as in the 2s bands of N, O and F, is left out, so its count can be short.", "Energies are from the Fermi level, and states are counted down to −12 eV. A shell may have gaps between its marks, so its centre is a mean and needn't be a level. Weight in a distant band can pull a mark far out, and the centre too.", "Densities of states are of both spins, and are converged to about 5%, except beside narrow peaks and in dips. Those at the Fermi level are averaged over about 0.1 eV, so beside a steep edge they take in its tail.", "The rest of the states lies in shells that aren't named, such as most elements' outer s, or in no orbital, as between the atoms. Most metals' empty p shells aren't projected on, so their neighbours' counts and shares take in part of that weight.", "The d shell of Sc is wide enough to take in part of the neighbours' states, so its weight in the filled states and at the Fermi level can be too high."], "values": {"filled_shells": {"Sc 3d": {"electrons_per_atom": 1.9, "centre_eV": -1.68, "lower_mark_eV": -6.1, "upper_mark_eV": -0.2}, "P 3p": {"electrons_per_atom": 4.0, "centre_eV": -3.8, "lower_mark_eV": -4.8, "upper_mark_eV": -2.8}, "O 2p": {"electrons_per_atom": 5.0, "centre_eV": -6.38, "lower_mark_eV": -6.6, "upper_mark_eV": -5.1}}, "states_at_the_fermi_level_per_eV_per_atom": 0.78, "mean_states_per_eV_per_atom_in_ranges_from_the_fermi_level": {"−1.5 to 0 eV": 0.73, "−0.3 to 0 eV": 0.76, "0 to 0.3 eV": 0.76, "0 to 1.5 eV": 0.72}, "shares_at_the_fermi_level_percent": {"Sc 3d": 88, "P 3p": 2, "O 2p": 1, "the rest": 10}, "states_at_the_fermi_level_per_eV_per_atom_of_its_element": {"Sc 3d": 1.03, "P 3p": 0.07, "O 2p": 0.049}}, "structure": {"cell": {"a": 5.772, "b": 6.679, "c": 10.037, "beta": 123.45}, "sites": [["Sc", "4e", 0.1137, 0.029, 0.251], ["Sc", "4e", 0.1991, 0.6883, 0.0516], ["Sc", "4e", 0.3791, 0.1687, 0.0496], ["P", "4e", 0.3169, 0.1202, 0.7527], ["O", "2a", 0, 0, 0]], "relaxed_in": "r²SCAN", "starting_structure": "a calculated one from the Alexandria database"}, "ground_state": {"method": "r²SCAN", "program": "our DFT code", "energy_above_hull_meV_per_atom": 5, "magnetic_order": "none"}, "notes_on_the_results": {"notes": ["Within 1.5 eV of the Fermi level the density of states, per eV and atom and averaged over about 0.1 eV, is highest (1.13) at −0.65 eV. Within 1.5 eV of the Fermi level it is lowest (0.12) at the lower end of that range."]}, "run_times": {"this_property": ["Our DFT code, r²SCAN single point with density of states (18 atoms, 180 k-points, 960-point k-mesh for the density of states): 45 s on 16 vCPUs (AMD EPYC)."]}}